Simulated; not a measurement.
{"formula": "Bi3InSe6", "space_group": "R3m", "property": "refractive index and optical absorption", "method": {"name": "r²SCAN with spin–orbit coupling, by independent particles, with the shift that would give HSE06's gap without the coupling, and without excitons, local fields or phonons", "program": "dft", "known_error": "In our tests it missed 15 measured gaps of compounds of Tl, Pb or Bi by 0.4 eV on average, mostly too low, and eight refractive indices were 4% too high."}, "notes": ["Each transition is smeared by 0.1 eV, which limits how well an onset is placed.", "The remaining notes are on the crystal's structure and ground state.", "The ground state's two gaps alone don't show whether spin–orbit coupling has inverted the bands.", "Without spin–orbit coupling, the gap in r²SCAN+rVV10 of a compound of Pb, Bi or Po can be far wider than the real one, as it is in PbTe and Bi₂Te₃.", "With spin–orbit coupling a gap in r²SCAN+rVV10 is usually too narrow, unless the bands are inverted, so it needn't be nearer the real one than the gap without."], "caution": "Some of these results are doubtful; see the notes after them.", "values": {"refractive_index_at_long_wavelengths": 4.26, "electronic_permittivity": 18.2, "refractive_index_at_589_nm": 5.16, "refractive_index_at_589_nm_by_polarisation": {"across c": 5.13, "along c": 5.24}, "birefringence_at_long_wavelengths": 0.249, "birefringence_at_589_nm": 0.116, "abbe_number": null, "onset_of_direct_absorption_at_1_per_μm_eV": 0.51, "onset_above_band_gap_eV": 0.13, "onset_of_direct_absorption_at_10_per_μm_eV": 1.47, "direct_absorption_at_589_nm_per_μm": 45, "efficiency_of_an_ideal_solar_cell_0.5_μm_thick_by_direct_absorption_percent": 7.6}, "structure": {"cell": {"a": 4.095, "c": 58.088}, "sites": [["Bi", "3a", 0, 0, 0], ["Bi", "3a", 0, 0, 0.1029], ["Bi", "3a", 0, 0, 0.5035], ["In", "3a", 0, 0, 0.6023], ["Se", "3a", 0, 0, 0.1973], ["Se", "3a", 0, 0, 0.2994], ["Se", "3a", 0, 0, 0.409], ["Se", "3a", 0, 0, 0.6937], ["Se", "3a", 0, 0, 0.803], ["Se", "3a", 0, 0, 0.9137]], "relaxed_in": "r²SCAN+rVV10", "starting_structure": "a calculated one from the Materials Project"}, "ground_state": {"method": "r²SCAN+rVV10", "program": "dft", "energy_above_hull_meV_per_atom": 4, "magnetic_order": "none"}, "notes_on_the_results": {"notes": ["Every transition is moved up by 0.17 eV, which without the coupling would make the least direct gap 0.98 eV, as in HSE06. The coupling narrows r²SCAN's least direct gap by 0.60 eV, to 0.21 eV, which the shift makes 0.38 eV. It narrows r²SCAN's band gap by 0.61 eV, and the same change turns the 0.98 eV in HSE06 into 0.37 eV.", "Some polarisation reaches 1 per μm at 0.49 eV, and at 0.71 eV all of them do, a spread of 0.22 eV. By axis, it is first reached at 0.49 eV across c and 0.71 eV along c.", "Up to 7 eV, the mean ε₂, smoothed, has a peak of 23 at 2.3 eV.", "Light of 589 nm lies above the direct gap, so the index there is the real part of a complex one, which we haven't tested and which can change fast with the wavelength. The mean index doesn't rise from 656 nm to 486, where it is 5.07 and 4.13, so it has no Abbe number.", "Sunlight (AM1.5G) offers 67.3 mA/cm² above the band gap of 0.37 eV, of which a film 500 nm thick on a mirror, with no reflection at its front, absorbs 62.5. With only the radiative loss of a perfect absorber with that gap, a film's efficiency would be 7.6%.", "Without the coupling, by the same functional and shift, absorption would reach 1 per μm at 1.40 eV, which is 0.42 eV above its band gap of 0.98 eV; the spread between polarisations would be 0.40 eV; at 589 nm the absorption would be 15 per μm and the index 5.21; a film's efficiency would be 22.5%.", "Local fields would lower the index and the absorption most for light polarised perpendicular to its layers. In our tests on four layered semiconductors, that index less the one within the layers was 0.2 to 0.6 too high, so a large birefringence may be half the real one, and a small one many times too small or of the wrong sign. The coupling could be strong enough here to have inverted the bands, which this crystal's symmetry wouldn't show. If it has, this isn't an ordinary insulator's spectrum."]}, "run_times": {"this_property": ["r²SCAN single point, 2 runs (10 atoms): 6 s (49 k-points) and 12 s (169 k-points) on 4 vCPUs (AMD EPYC).", "r²SCAN single point with band energies, 2 runs (10 atoms, 49 k-points): 7 s (bands at 3 k-points) and 15 s (bands at 28 k-points) on 4 vCPUs (AMD EPYC).", "HSE06 single point with band energies (10 atoms, 64 k-points, bands at 4 k-points): 81 s on 16 vCPUs (AMD EPYC).", "r²SCAN+SOC single point with band energies (10 atoms, 49 k-points, with a search for the band edges): 84 s on 16 vCPUs (AMD EPYC).", "r²SCAN+SOC ground state and band symmetries (10 atoms, 6×6×6 k-mesh): 59 s on 16 vCPUs (AMD EPYC).", "r²SCAN+SOC single point with independent-particle optics (10 atoms, 169 k-points, 1,352-point k-mesh for the optics, 102 empty bands): 17 min on 16 vCPUs (AMD EPYC).", "r²SCAN single point with independent-particle optics (10 atoms, 169 k-points, 1,352-point k-mesh for the optics, 51 empty bands): 80 s on 16 vCPUs (AMD EPYC).", "r²SCAN single point with independent-particle optics (10 atoms, 64 k-points, 51 empty bands): 1.9 min on 4 vCPUs (AMD EPYC).", "Together these used 6.0 vCPU-hours."]}}